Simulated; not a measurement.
{"material": "amorphous SiO₂/largely crystalline HfO₂ with an oxide layer of 50% Li and 50% P", "family": "dipole layers between amorphous silica and largely crystalline hafnia", "design": {"dopant": "Li", "codopant": "P", "share": 50}, "added_cations_1e14_per_cm2": {"Li": 3.63, "P": 3.63}, "method": "Learned potentials made this structure. NEP89 quenched the two films, and PET-MAD relaxed them, and then, with every mass set to 25 u, melted the middle of the stack at 5000 K, held it at 3200 K for 4.5 ps, cooled it to 1400 K in 9 ps and then to 100 K, and relaxed it. r²SCAN at 500 eV (PAW, Γ point, dipole correction) then relaxed it for up to 12 steps, towards 0.12 eV/Å. Atoms tagged 0 stayed where the potentials put them, and those tagged 2 moved as one body. The undoped stacks' and crystalline oxides' values were calculated beforehand in the DFT code, with the same PAW files. A threshold shift is the vacuum step of a blank, which is the same stack with a layer of HfO₂, less this stack's. In trials with P alone, no chain of bonds joined the silica to the hafnia in 3 of 16 cells. The shift of such a cell is that of two separate faces with the oxide between them, and not of a bonded gate stack.", "check_against_measurements": "This method missed its check: for six elements, differences between mean shifts were 0.32 V off, where 0.25 was allowed and predicting no change gives 0.44. That supports a large change's direction, and not its size. The other quantities are unchecked. No measured shift was compared for Li. No measured shift was compared for P.", "limits": "There is no silicon channel, gate metal or fixed charge, and the layer was put at the interface by hand. The potentials have no explicit long-range electrostatics. PET-MAD's energies favour large dipoles more than r²SCAN's do, so it probably exaggerates differences between layers. The slab's free faces can set its gap. The melt's height is fixed by an assumed volume for each oxide, which the added thickness mostly repeats.", "note": "This is one small glass. Its step scatters from glass to glass by 0.6 to 1.2 V, depending on the layer, so only the mean of many is a prediction. A state's shares are as the DFT code divides it among the atoms, and another division would give other shares.", "zero_of_the_shifts": "The blank only adds HfO₂ to HfO₂, which should shift nothing, yet its vacuum step lies 0.26 ± 0.05 V from that of the stack with no layer, for an unknown cause. So the zero of these shifts is unsure by about that much, and those from the blank were mostly more negative than the measured ones.", "threshold_shift_of_all_cells_V": {"mean": -0.717, "standard_error": 0.1, "cells": 127, "mean_from_the_stack_with_no_layer": -0.445}, "r2SCAN": {"vacuum_step_hafnia_less_silica_eV": -0.026, "slab_gap_eV": 4.083, "highest_filled_state_shares": {"O": 0.95, "Si": 0.0, "Hf": 0.05, "Li": 0.0, "P": 0.0}, "lowest_empty_state_shares": {"O": 0.7, "Si": 0.29, "Hf": 0.0, "Li": 0.01, "P": 0.0}, "threshold_shift_V": -1.357, "largest_force_left_eV_per_angstrom": 0.108, "dopants": {"Li": {"effective_coordination_number": 2.88, "oxygen_bond_angstrom": 1.897, "share_of_its_oxygens_on_Si": 0.33, "share_of_its_oxygens_on_Hf": 0.56}, "P": {"effective_coordination_number": 3.92, "oxygen_bond_angstrom": 1.531, "share_of_its_oxygens_on_Si": 0.19, "share_of_its_oxygens_on_Hf": 0.62}}, "Si_O_Si_bridges": 45, "oxygens_on_one_Si": 6, "O_O_bonds": 0}, "structure_from_the_learned_potentials": {"cell_angstrom": [10.5, 10.5, 29.0], "elements": "O O O O O O O O Si O Si O O O Si O Si O O Si O Si O O Si Si Si O O O Si O O O Si O Si O O O Si O O O O O O O O Si Si Si Si O Si O O O O Si O O Si O Si O Si O O O Si Si Hf O O Hf Hf O O O O Hf O O O O O Hf O Hf O O O O Hf O O Hf O Hf O Hf O O O O O O Hf O O O O Hf Hf Hf O Hf O O Hf O O O Hf O Hf O O O Hf Hf O O Hf O Hf O O O Hf O Hf O O O O Li O Li O O P O P O P O P Li O O O Li", "tags": "00101010110110110010100000011110010101010110100010100010111100111010101121212222121221211112112121121212221122221211212211212212212211211112121111111111111111111111", "positions_angstrom": [[5.346, 7.885, 5.651], [6.791, 5.822, 6.052], [7.97, 9.389, 10.106], [0.037, 2.566, 6.867], [5.51, 6.39, 12.212], [3.437, 4.273, 8.286], [7.862, 7.445, 11.985], [1.665, 0.792, 5.899], [4.629, 7.45, 13.197], [7.764, 1.452, 10.596], [1.586, 2.216, 6.661], [7.405, 5.273, 10.269], [1.717, 9.622, 10.739], [2.336, 8.826, 7.397], [8.323, 0.356, 9.525], [1.776, 3.28, 10.212], [7.77, 0.373, 6.499], [4.191, 5.452, 6.027], [5.696, 2.193, 12.058], [1.474, 7.513, 7.874], [7.011, 0.08, 12.789], [8.383, 5.905, 6.321], [7.542, 0.557, 8.095], [5.347, 9.317, 7.847], [9.937, 8.491, 6.111], [5.214, 8.133, 8.962], [2.143, 9.734, 6.036], [9.79, 5.712, 13.322], [5.602, 8.63, 13.671], [3.893, 8.541, 9.792], [0.336, 10.446, 10.968], [5.153, 6.782, 8.046], [8.458, 3.424, 8.186], [3.052, 2.433, 12.307], [2.932, 2.97, 9.101], [4.073, 0.12, 11.452], [5.375, 6.476, 6.449], [7.304, 9.669, 15.252], [8.534, 5.994, 7.946], [3.416, 8.177, 12.324], [9.028, 3.075, 6.688], [8.245, 2.377, 13.028], [10.006, 4.944, 9.754], [8.937, 9.77, 6.2], [9.753, 7.447, 10.335], [9.098, 7.178, 5.574], [3.725, 9.862, 5.595], [1.899, 6.135, 7.094], [9.983, 0.365, 9.608], [8.52, 4.809, 9.056], [6.207, 10.057, 14.124], [2.922, 4.879, 6.855], [5.168, 9.394, 6.219], [10.449, 7.977, 7.565], [8.827, 8.473, 11.131], [0.84, 8.941, 5.332], [6.269, 7.659, 10.051], [0.717, 1.305, 11.729], [9.839, 9.512, 11.889], [1.546, 2.68, 11.708], [6.382, 10.398, 5.786], [2.355, 1.893, 8.047], [3.265, 9.243, 11.093], [4.16, 2.295, 9.923], [7.182, 1.52, 12.103], [8.192, 1.866, 5.991], [4.264, 1.735, 11.448], [2.261, 3.598, 6.063], [1.523, 6.94, 9.383], [8.988, 4.465, 5.836], [0.33, 6.267, 10.25], [6.737, 6.561, 11.116], [3.997, 2.357, 23.243], [3.454, 3.208, 15.651], [2.708, 4.11, 23.613], [5.222, 9.036, 18.815], [1.331, 4.109, 22.143], [0.209, 9.359, 21.847], [7.989, 5.852, 21.653], [7.984, 9.354, 21.652], [4.905, 8.663, 16.885], [3.994, 9.357, 23.244], [10.165, 5.941, 17.725], [5.462, 5.858, 21.845], [5.148, 7.607, 23.664], [3.664, 3.773, 19.218], [2.735, 9.357, 21.661], [10.062, 5.707, 19.748], [9.134, 3.983, 19.223], [3.7, 7.088, 16.712], [2.64, 5.46, 17.551], [7.953, 7.606, 23.605], [1.962, 9.463, 18.281], [9.468, 1.039, 14.925], [1.331, 7.61, 22.145], [1.347, 7.073, 19.674], [2.703, 0.607, 23.615], [0.575, 7.964, 17.885], [1.78, 7.676, 16.312], [3.999, 5.857, 23.241], [9.158, 0.513, 19.784], [6.582, 4.109, 22.138], [6.48, 3.525, 19.906], [10.394, 7.61, 23.668], [5.15, 4.108, 23.666], [2.705, 7.61, 23.616], [3.933, 6.802, 14.509], [4.016, 7.334, 18.869], [9.242, 9.357, 23.236], [2.739, 5.861, 21.66], [0.212, 2.36, 21.847], [5.458, 9.359, 21.848], [1.223, 4.511, 20.003], [9.244, 2.358, 23.237], [4.992, 2.289, 19.542], [5.245, 2.311, 15.659], [5.145, 0.608, 23.668], [9.38, 4.022, 17.135], [7.952, 0.61, 23.601], [10.392, 0.608, 23.665], [8.419, 0.17, 16.618], [7.461, 4.716, 16.875], [7.955, 4.111, 23.614], [6.488, 0.818, 20.007], [6.575, 0.609, 22.136], [7.986, 2.366, 21.653], [8.311, 9.248, 19.561], [0.214, 5.86, 21.852], [10.396, 4.107, 23.667], [3.93, 0.131, 19.36], [1.329, 0.609, 22.143], [9.244, 5.856, 23.239], [0.69, 3.376, 16.911], [7.261, 1.865, 15.277], [6.578, 7.609, 22.135], [7.094, 9.751, 17.962], [2.928, 5.702, 19.55], [9.476, 7.677, 19.552], [2.474, 1.415, 17.893], [2.737, 2.355, 21.661], [2.527, 3.392, 17.378], [5.459, 2.359, 21.848], [8.154, 2.175, 19.559], [8.571, 2.023, 17.546], [5.072, 0.599, 14.615], [1.729, 5.414, 13.981], [1.493, 0.663, 20.048], [1.92, 7.198, 14.484], [9.664, 9.33, 17.402], [3.442, 4.731, 14.453], [0.632, 3.668, 12.601], [5.245, 5.762, 16.747], [2.389, 0.278, 18.917], [6.581, 8.073, 19.935], [8.592, 2.242, 14.571], [1.111, 5.905, 11.63], [0.637, 5.201, 12.979], [7.016, 6.463, 15.123], [6.438, 5.29, 15.902], [8.276, 6.542, 13.792], [9.129, 3.559, 15.056], [5.307, 2.08, 17.585], [5.904, 4.168, 14.965], [6.544, 8.124, 15.992]]}, "structure_after_r2SCAN": {"cell_angstrom": [10.5, 10.5, 29.0], "elements": "O O O O O O O O Si O Si O O O Si O Si O O Si O Si O O Si Si Si O O O Si O O O Si O Si O O O Si O O O O O O O O Si Si Si Si O Si O O O O Si O O Si O Si O Si O O O Si Si Hf O O Hf Hf O O O O Hf O O O O O Hf O Hf O O O O Hf O O Hf O Hf O Hf O O O O O O Hf O O O O Hf Hf Hf O Hf O O Hf O O O Hf O Hf O O O Hf Hf O O Hf O Hf O O O Hf O Hf O O O O Li O Li O O P O P O P O P Li O O O Li", "tags": "00101010110110110010100000011110010101010110100010100010111100111010101121212222121221211112112121121212221122221211212211212212212211211112121111111111111111111111", "positions_angstrom": [[5.346, 7.885, 5.651], [6.791, 5.822, 6.052], [8.01, 9.374, 10.051], [0.037, 2.566, 6.867], [5.517, 6.322, 12.098], [3.437, 4.273, 8.286], [7.888, 7.427, 11.934], [1.665, 0.792, 5.899], [4.702, 7.392, 13.1], [7.784, 1.466, 10.511], [1.586, 2.216, 6.661], [7.414, 5.251, 10.242], [1.726, 9.582, 10.738], [2.336, 8.826, 7.397], [8.361, 0.346, 9.496], [1.776, 3.278, 10.2], [7.77, 0.373, 6.499], [4.191, 5.452, 6.027], [5.73, 2.156, 12.016], [1.474, 7.513, 7.874], [7.086, 0.018, 12.634], [8.383, 5.905, 6.321], [7.542, 0.557, 8.095], [5.347, 9.317, 7.847], [9.937, 8.491, 6.111], [5.214, 8.133, 8.962], [2.143, 9.734, 6.036], [9.879, 5.739, 13.323], [5.701, 8.562, 13.501], [3.898, 8.529, 9.785], [0.356, 10.427, 10.953], [5.153, 6.782, 8.046], [8.458, 3.424, 8.186], [3.077, 2.428, 12.281], [2.932, 2.97, 9.101], [4.075, 0.106, 11.429], [5.375, 6.476, 6.449], [7.527, 9.53, 15.032], [8.534, 5.994, 7.946], [3.44, 8.138, 12.304], [9.028, 3.075, 6.688], [8.331, 2.332, 12.89], [10.018, 4.944, 9.728], [8.937, 9.77, 6.2], [9.78, 7.441, 10.306], [9.098, 7.178, 5.574], [3.725, 9.862, 5.595], [1.899, 6.135, 7.094], [10.021, 0.346, 9.579], [8.52, 4.809, 9.056], [6.355, 9.949, 13.996], [2.922, 4.879, 6.855], [5.168, 9.394, 6.219], [10.449, 7.977, 7.565], [8.848, 8.467, 11.095], [0.84, 8.941, 5.332], [6.309, 7.667, 10.01], [0.751, 1.284, 11.704], [9.847, 9.503, 11.863], [1.566, 2.664, 11.695], [6.382, 10.398, 5.786], [2.355, 1.893, 8.047], [3.274, 9.224, 11.095], [4.166, 2.284, 9.902], [7.222, 1.49, 12.024], [8.192, 1.866, 5.991], [4.283, 1.717, 11.426], [2.261, 3.598, 6.063], [1.542, 6.94, 9.375], [8.988, 4.465, 5.836], [0.35, 6.256, 10.238], [6.762, 6.549, 11.065], [4.291, 2.197, 23.018], [3.677, 3.127, 15.486], [3.002, 3.95, 23.388], [5.48, 8.916, 18.638], [1.626, 3.949, 21.918], [0.503, 9.2, 21.621], [8.283, 5.692, 21.427], [8.278, 9.194, 21.427], [5.146, 8.538, 16.713], [4.288, 9.197, 23.018], [10.412, 5.803, 17.532], [5.756, 5.698, 21.62], [5.442, 7.447, 23.439], [3.921, 3.641, 19.028], [3.03, 9.198, 21.435], [10.312, 5.566, 19.555], [9.4, 3.832, 19.026], [3.923, 6.975, 16.566], [2.86, 5.336, 17.368], [8.248, 7.446, 23.379], [2.229, 9.323, 18.089], [9.66, 0.934, 14.668], [1.625, 7.45, 21.92], [1.602, 6.934, 19.491], [2.997, 0.448, 23.39], [0.814, 7.838, 17.717], [2.008, 7.555, 16.154], [4.293, 5.697, 23.016], [9.42, 0.367, 19.544], [6.877, 3.949, 21.913], [6.746, 3.377, 19.698], [10.688, 7.45, 23.443], [5.444, 3.948, 23.44], [3.0, 7.45, 23.391], [4.067, 6.687, 14.398], [4.266, 7.219, 18.707], [9.536, 9.197, 23.011], [3.033, 5.701, 21.434], [0.506, 2.2, 21.622], [5.752, 9.2, 21.623], [1.488, 4.365, 19.769], [9.538, 2.199, 23.011], [5.232, 2.161, 19.378], [5.455, 2.224, 15.516], [5.439, 0.449, 23.442], [9.619, 3.919, 16.944], [8.246, 0.45, 23.376], [10.686, 0.448, 23.44], [8.659, 0.04, 16.404], [7.715, 4.678, 16.706], [8.249, 3.951, 23.388], [6.749, 0.65, 19.778], [6.869, 0.449, 21.91], [8.28, 2.206, 21.428], [8.57, 9.111, 19.338], [0.509, 5.7, 21.627], [10.691, 3.947, 23.442], [4.183, 0.024, 19.142], [1.623, 0.449, 21.918], [9.538, 5.696, 23.014], [0.916, 3.252, 16.686], [7.462, 1.732, 15.139], [6.872, 7.449, 21.91], [7.348, 9.602, 17.723], [3.196, 5.568, 19.35], [9.734, 7.543, 19.33], [2.708, 1.272, 17.654], [3.031, 2.195, 21.436], [2.736, 3.272, 17.205], [5.754, 2.2, 21.622], [8.417, 2.031, 19.334], [8.822, 1.889, 17.327], [5.241, 0.49, 14.52], [1.83, 5.361, 13.91], [1.754, 0.542, 19.825], [2.107, 7.157, 14.362], [9.92, 9.205, 17.162], [3.556, 4.656, 14.335], [0.639, 3.658, 12.562], [5.422, 5.584, 16.601], [2.648, 0.152, 18.697], [6.85, 7.93, 19.707], [8.764, 2.139, 14.405], [1.151, 5.884, 11.595], [0.698, 5.185, 12.953], [7.137, 6.416, 14.994], [6.642, 5.193, 15.753], [8.388, 6.634, 13.714], [9.318, 3.448, 14.883], [5.557, 1.971, 17.416], [6.172, 4.059, 14.8], [6.837, 8.052, 15.962]]}, "run_times": ["melt and quench of 2 cells with the learned potential PET-MAD, 64 runs (164 atoms): 2,331 to 5,961 s each on 4 vCPUs (AMD EPYC, Intel Xeon).", "r²SCAN relaxation, 128 runs (164 atoms): 110 to 1,378 s each on 16 vCPUs (AMD EPYC, Intel Xeon).", "HSE06 single point, 4 runs (164 atoms): 411 to 694 s each on 16 vCPUs (AMD EPYC, Intel Xeon)."]}